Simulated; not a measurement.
{"title": "Infrared bands before and after a step. BH₃(g) → BH₂* + H*, at the two atoms of one dimer (bare Si and bare Ge) on otherwise H-covered Si(001)-2×1", "sort": "dissociative adsorption", "process": "epitaxy on Si from the vapour, or its doping, pretreatment or contamination", "surface": "H-covered Si(001)-2×1: rows of dimers, eight to a cell. Each dangling bond bears H, except at the reacting site. The site is the two atoms of one dimer (Si and Ge), which are bare. What it costs to uncover a site isn't counted. In the equation, * marks a group on the surface.", "molecules": ["borane"], "series": [{"series": "dissociative adsorption, as the site's atoms change (reaction: BH₃(g) → BH₂* + H*; crystal: Si; face: (001)-2×1; cover of the other sites: H; site: the two atoms of one dimer)", "what_changes": "the site's atoms", "here": "at the two atoms of one dimer (bare Si and bare Ge)"}, {"series": "dissociative adsorption, as the reaction changes (crystal: Si; face: (001)-2×1; cover of the other sites: H; at the two atoms of one dimer (bare Si and bare Ge))", "what_changes": "the reaction", "here": "BH₃(g) → BH₂* + H*"}, {"series": "dissociative adsorption, as the cover of the other sites changes (reaction: BH₃(g) → BH₂* + H*; crystal: Si; face: (001)-2×1; at the two atoms of one dimer (bare Si and bare Ge))", "what_changes": "the cover of the other sites", "here": "H"}, {"series": "dissociative adsorption, as the face changes (reaction: BH₃(g) → BH₂* + H*; crystal: Si; cover of the other sites: H; site's atoms: Si and Ge)", "what_changes": "the face", "here": "(001)-2×1, at the two atoms of one dimer (bare Si and bare Ge)"}], "method": {"structures": "The slab has 7 atomic layers, and was built at the bulk's r²SCAN+rVV10 lattice constants. Its lowest two layers are held, as is the underside's ending of H. The top's reconstruction and cover were chosen, and weren't tested against others. A learned potential (or in a few steps a rule) proposed the step's product, and r²SCAN+rVV10 in our DFT code relaxed it and the surface before the step. Lower forms may exist. The periodic cell is 15.37 by 15.37 Å at 90°, with about 10 Å of vacuum along z. For this record each method relaxed all but the 64 held atoms again, in that same cell, by our quasi-Newton optimiser on VASP's forces, to 0.015 eV/Å unless a doubt says otherwise.", "dft": "Plane-wave PAW DFT in VASP 6.6.1, with a cutoff of 520 eV, the single k-point (0.25, 0.25), Gaussian smearing of 0.02 eV, a dipole correction, and no spin unless a note says so. A value is r²SCAN+rVV10's unless it names another method.", "vibrations": "Each method's force constants are from central differences of its forces, at ±0.03 Å, or ±0.015 Å for an H on C, N, O, F or another H. Only the atoms whose positions are listed move: the added and the reacting groups, some other groups whose bond to H the step stretches, shortens or turns, and some of the atoms that hold them. The others are held in place, and atoms that a translation of the slab relates share their constants.", "bands": "A band gathers nearby modes with one assignment, and gives their summed intensity and their mean wavenumber, weighted by the intensities of r²SCAN+rVV10's modes. Another method's modes, and those with every moving H replaced by D, are matched by overlap, and left out where that is poor. Modes under 300 cm⁻¹ aren't given, nor the slab's own, nor most that are dark because like groups move out of phase. A band's coupling is the kinetic energy that the held neighbours would have as free masses, as a share of its own. It's stated from 4%, where the band is less sure, and the band is left out from 8%, or from 30% for a ligand's own motion. Some that are given still lie among the slab's own phonons, and would mix with them.", "assignments": "Our code makes the assignments, by each bond's share of the potential energy and the bends' kinetic energies. Shares are rough for bends, and for bonds in a ring or a bridge, so a name with a share under half is unsure too. “On” lists a group's bonded neighbours, and a dash says nothing of a bond's order. Symmetric and antisymmetric compare a bridge's bonds to like atoms, and otherwise the like bonds of the atom that is named first. A skeletal bend changes the directions of the named atom's bonds to heavy atoms. Its share is scaled down above 1100 cm⁻¹, where such motion is mostly recoil. A force constant is the Cartesian one between the bond's two atoms, along the bond, and not a valence one.", "intensities": "An intensity is the usual double-harmonic one, per mole of cells, for only the named directions of the field. The normal one is from the slope of the whole cell's dipole, so it includes the slab's screening, and is that for a field in the vacuum. That slope is found from the forces in fields of ±0.1 V/Å. The in-plane one sums both directions, from PBEsol's Born charges by perturbation theory, with no dipole correction. These are rough on so few k-points, and what their sum misses zero by is taken off the slab's own heavy atoms. ", "anharmonicity": "“With anharmonicity” is an estimate for stretches of H, which takes each bond as a Morse oscillator whose exponent is from DFT's forces at ±0.06 Å, with one exponent for all of a carbon's H. It's rough for hydrogen-bonded groups."}, "known_errors": ["Against 31 measured bands of groups on semiconductors, r²SCAN+rVV10's wavenumbers (with anharmonicity for stretches of H, and otherwise harmonic) are a median 0.6% off, or 12 cm⁻¹, with 12 too high. 30 are within 6%, and the worst is 7% off. Of 23 differences of 20 cm⁻¹ or more between like bands, 23 have the right sign, and their median error is 30%. That passed our marks, which were a median of 2.5%, nine in ten within 6%, four signs in five, and differences to 50%.", "Intensities weren't checked on surfaces. In 21 measured bands of 8 small gases, r²SCAN+rVV10's are a median 18% off, and lie between 0.7 and 1.6 times the measured ones, which are themselves unsure by 10 to 20%.", "On 10 structures, letting one more shell of atoms move moved the bands above 1200 cm⁻¹ by a median of under 0.1% (at most 0.9%), and moved or split the lower ones by a median 0.7% (at most 7.4%). The former's intensities of over 10 km/mol changed by a median of under 1% (at most 87%).", "On 10 structures, a cutoff of 800 eV with finer grids (or on a metal a finer k-mesh and semicore shells) moved the bands above 1200 cm⁻¹ by a median 0.4% (at most 0.9%), and moved or split the lower ones by a median 0.2% (at most 2.1%). The former's intensities of over 10 km/mol changed by a median 3% (at most 25%).", "Wavenumbers are unscaled, and are for this one structure at rest, with its periodic images moving in phase. Overtones, Fermi resonances, line widths, temperature, other conformers and sites, and coupling to groups that are held are all left out."], "after_the_step": {"moving_atoms": "BGeSiH₃", "modes_given": "11 of 18", "agreement": "rev-vdW-DF2's wavenumbers lie a mean 3.2% below r²SCAN+rVV10's, and it agrees on the order of 19 of 19 pairs of bands 20 to 200 cm⁻¹ apart. PBEsol's wavenumbers lie a mean 3.8% below r²SCAN+rVV10's, and it agrees on the order of 19 of 19 pairs of bands 20 to 200 cm⁻¹ apart.", "positions_Å": "Si11 7.92 7.69 13.90; Ge12 10.98 7.69 13.74; B159 9.58 7.69 15.16; H160 6.73 7.69 14.80; H161 9.50 8.73 15.76; H162 9.50 6.65 15.76"}, "difference_spectrum": {"about": "r²SCAN+rVV10's harmonic spectrum of the moving groups alone, after the step less before, for a field along the normal, with Gaussian lines 20 cm⁻¹ wide at half height. These are its largest peaks above 950 cm⁻¹ that come from the bands given, each as the km/mol of one line of the same height. A band that only shifts makes a loss beside a gain, though one of the two can be too low or too weak to be listed. Gases aren't included. Nor are any groups that were held, whose intensities can change by as much or more, as an adsorbate screens or turns them.", "peaks": [{"per_cm": 2473, "gain": 18, "mostly": "symmetric B–H stretch of BH₂ on Ge and Si"}, {"per_cm": 2111, "mostly": "Si–H stretch of SiH on B and two Si"}, {"per_cm": 1076, "mostly": "scissor of BH₂ on Ge and Si"}]}, "notes": ["No bands were calculated before the step, where the reacting site has only bare atoms."], "run_times": ["r²SCAN+rVV10 relaxation in VASP, after a rough warm-up in PBEsol (162 atoms): 759 s on 32 vCPUs (AMD EPYC).", "r²SCAN+rVV10 force constants and dipole derivatives by finite differences in VASP, after a rough warm-up in PBEsol, 2 runs (162 atoms): 7,042 to 7,467 s each on 32 vCPUs (AMD EPYC).", "r²SCAN+rVV10 forces in two fields along the normal in VASP, after a rough warm-up in PBEsol (162 atoms): 677 s on 32 vCPUs (AMD EPYC).", "rev-vdW-DF2 relaxation in VASP, after a rough warm-up in PBEsol (162 atoms): 1,403 s on 16 vCPUs (AMD EPYC).", "rev-vdW-DF2 force constants and dipole derivatives by finite differences in VASP, after a rough warm-up in PBEsol (162 atoms): 11,440 s on 16 vCPUs (AMD EPYC).", "rev-vdW-DF2 forces in two fields along the normal in VASP, after a rough warm-up in PBEsol (162 atoms): 1,350 s on 16 vCPUs (AMD EPYC).", "PBEsol relaxation in VASP, after a rough warm-up in PBEsol (162 atoms): 771 s on 16 vCPUs (AMD EPYC).", "PBEsol force constants and dipole derivatives by finite differences in VASP, after a rough warm-up in PBEsol (162 atoms): 7,060 s on 16 vCPUs (AMD EPYC).", "PBEsol Born charges by perturbation theory in VASP, after a rough warm-up in PBEsol (162 atoms): 3,614 s on 16 vCPUs (AMD EPYC).", "PBEsol forces in two fields along the normal in VASP, after a rough warm-up in PBEsol (162 atoms): 1,024 s on 16 vCPUs (AMD EPYC)."]}